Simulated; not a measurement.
{"formula": "Sc2CoSn6", "space_group": "Cmmm", "property": "Mössbauer parameters", "of": {"nucleus": "119Sn"}, "method": {"name": "r²SCAN", "program": "dft", "known_error": "In our tests its isomer shifts missed 27 measured ones by 0.12 mm/s on average, and its splittings were typically a quarter off, and too large for tin(II)."}, "notes": ["The parameters are for atoms at rest. Velocities are for the γ ray of 23.87 keV. The splitting has the sign of eQVzz, for the excited level's tabulated quadrupole moment Q of −132 mb (Stone, IAEA, INDC(NDS)-0833, 2021). A site's number counts its element's sites in the structure's order.", "The isomer shift is against CaSnO₃ or SnO₂, from the density at the nucleus by a straight line that is fitted to the measured shifts of 27 sites. How well it ranks similar crystals hasn't been tested.", "Spin–orbit coupling is left out, which can move the gradients at and beside Sn. In our tests it moved some heavy elements' by next to nothing, and Bi's in Bi₂Se₃ by over half.", "Where the asymmetry is near 1, the signs and Vzz's axis say little.", "The remaining notes are on the crystal's structure and ground state.", "r²SCAN puts the magnetic metals Cr, Fe and Co too low in energy beside many of their compounds, so one that has been made can seem unstable, most of all where that element is among its competing phases. r²SCAN puts grey tin, the reference for Sn, about 0.1 eV per atom too far below white tin, the metal (against the real difference in Mehl et al., arXiv:2010.07168). So a metal's formation energy can be about 0.1 eV too high for each Sn atom, as our fit to measured intermetallics also finds, with a wide scatter. That changes its energy above the hull only where elemental Sn is a competing phase."], "structure": {"cell": {"a": 4.241, "b": 22.128, "c": 4.276}, "sites": [["Sc", "4i", 0, 0.1791, 0], ["Co", "2c", 0.5, 0, 0.5], ["Sn", "4i", 0, 0.4294, 0], ["Sn", "4j", 0, 0.071, 0.5], ["Sn", "4j", 0, 0.2955, 0.5]], "relaxed_in": "r²SCAN", "starting_structure": "a calculated one, made by putting other elements into a structure from the Materials Project or the Crystallography Open Database and relaxing it with the learned potential PET-OMat"}, "values": {"sites": {"Sn1": {"isomer_shift_mm_per_s": 1.97, "quadrupole_splitting_mm_per_s": -0.92, "Vzz_1e21_V_per_m2": 10.9, "asymmetry": 0.24, "Vzz_axis": "along a"}, "Sn2": {"isomer_shift_mm_per_s": 1.97, "quadrupole_splitting_mm_per_s": -0.91, "Vzz_1e21_V_per_m2": 11.0, "asymmetry": 0.17, "Vzz_axis": "along c"}, "Sn3": {"isomer_shift_mm_per_s": 2.12, "quadrupole_splitting_mm_per_s": -1.36, "Vzz_1e21_V_per_m2": 14.9, "asymmetry": 0.81, "Vzz_axis": "along b"}}, "mean_isomer_shift_mm_per_s": 2.02}, "ground_state": {"method": "r²SCAN", "program": "dft", "energy_above_hull_meV_per_atom": 28, "magnetic_order": "none"}, "notes_on_the_results": {"notes": ["By Löwdin's projections, Sn1's valence shell holds 1.42 s and 2.70 p electrons, of which the p orbital along the axis of Vzz holds 0.83 electrons, and the two across it 0.94 each on average; Sn2's valence shell holds 1.42 s and 2.69 p electrons, of which the p orbital along the axis of Vzz holds 0.82 electrons, and the two across it 0.93 each on average; Sn3's valence shell holds 1.48 s and 2.92 p electrons, of which the p orbital along the axis of Vzz holds 0.84 electrons, and the two across it 1.04 each on average. These counts move charge from anions to cations, so they compare only between sites with like neighbours, and to about 0.03 electron. In our tests such counts followed large changes of a gradient, but not always those of about 10%. In a few test crystals an s electron was worth about +3.6 mm/s of shift, and a p electron −0.4."]}, "run_times": {"this_property": ["r²SCAN single point with electric field gradients, 2 runs (9 atoms): 15 s (900 k-points) and 33 s (2,160 k-points) on 16 vCPUs (AMD EPYC).", "r²SCAN single point (9 atoms, 480 k-points): 36 s on 4 vCPUs (AMD EPYC).", "Together these used 15 vCPU-minutes."]}}